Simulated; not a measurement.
{"property": "XPS core-level shifts at a defect", "host": "4H-SiC", "formula": "SiC", "space_group": "P6_3mc", "defect": "Ge on a site of Si next to a vacancy of C", "symbol": "Ge_Si–v_C(0)", "charge": 0, "series": ["Core-level shifts of Ge in 4H-SiC", "Core-level shifts of the host's atoms around a guest on a site of Si next to a vacancy of C in 4H-SiC"], "method": "Every value is calculated by DFT, and not measured, in the plane-wave PAW program VASP 6.6.1. The cell has 160 sites, on a lattice from r²SCAN in our DFT code, with one mean-value k-point, a cutoff of 410 eV, a finer grid for the density than usual and the PAW files C, Ge_d_GW and Si_GW. The start is the lowest state of this charge in an earlier search of many sites, shapes and spins, in r²SCAN and HSE06. Its relaxation is in the meta-GGA r²SCAN, as a closed shell. That state's bonds, charges and core levels are used to choose at most three atoms, within 5.5 Å of the defect. On that structure, r²SCAN, the screened hybrid HSE06 and the GGA PBEsol give each one's binding energy as the difference of two total energies (ΔSCF), without and with a whole core hole. Its electron leaves the cell, the valence electrons relax, and the atoms and the other core electrons are held. The hole has no spin, and there is no spin–orbit coupling. Such an energy holds a constant of the PAW file, so only its shift is given, from a reference in the same supercell. Our own code aligns each cell with the perfect one by its far atoms' core levels, and takes out the potential of a charged defect's images, as Kumagai and Oba's point charges (Phys. Rev. B 89, 195205) in the crystal's calculated static permittivity. Bader charges are from critic2, with the smooth valence density summed in the whole density's basins, so they can differ from all-electron ones. The warm-ups start from neutral atoms' density, which in a charged cell draws a harmless warning from VASP's mixer (BRMIX).", "definitions": "A positive shift is to a higher binding energy. It's that between two peaks of one sample, with one Fermi level, in the limit of few defects. A defect that moves the Fermi level also moves all the peaks together, which isn't counted. A charged defect's own potential is counted, with no screening by free carriers or by a nearby defect of the other sign. The initial-state part is from the Kohn–Sham core level in the ground state, and the screening part is the rest, which is negative where the electrons screen the hole better than at the reference. The final state is the one that an SCF with a closed shell reached, and there are no satellites, widths or intensities. Few atoms lie beside a dilute defect, so a shift doesn't show that its peak could be seen. A small v is a vacancy.", "lab_check": "This method missed its lab check, whose mark was a mean miss of 25%. On 36 shifts of a host's atom with one or two known bonds changed, r²SCAN's mean miss was 0.63 eV, or 56% of the measured shifts' mean size (59% in HSE06 and 52% in PBEsol). Of the 34 that were measured at 0.3 eV or more, it gave 33 the right sign and 1 almost no shift, but it gave the smaller shift of Si–H in silicon the wrong sign. All are lines of O, C, Si, Ge or As, so no metal's line was checked, and none was measured at a lone defect in a bulk crystal. They are of the same bond at a surface, at an interface or in a film, where its strain, screening and charge differ. Our shift was too large in 13 of the 14 where our defect was charged (mostly O–H), and too small in 15 of the 22 where it was neutral. On 6 shifts between two forms of a guest, mostly in heavily doped or implanted samples, r²SCAN's mean miss was 2.55 eV (89%), with every sign right. Most of that miss is from two shifts in SiO₂ between forms of opposite charge, which it made about 2.5 times too large.", "known_error": "In our tests in r²SCAN, a cell about twice as large moved 35 shifts at 16 charged defects by a mean 0.02 eV (1.5% of their mean size) and at most 0.08, and 12 shifts at 6 neutral ones by a mean 0.04 eV (6%) and at most 0.15, at a deep defect in silicon. A cutoff of 600 eV with harder PAW files for the light elements moved 20 shifts by a mean 0.01 eV (0.7%). Like atoms' core levels in the perfect cells differ by up to 0.04 eV, and mostly by under 0.01, so a shift of under 0.1 eV means little. Searching 61 defects again, with three times the random moves, found a lower state at 7 of their 183 stable charges (4%).", "notes": ["Any electrons in the empty site are counted in its neighbours' Bader charges, and can be shared out unevenly among like atoms, so only their sum is reliable.", "In our tests on a few gas molecules, the frozen core of this PAW file for Si made Si 2p shifts about 10% larger than all-electron ΔSCF's in PySCF with bonds to F or Cl, and about 20% with bonds to O."], "lines": [{"line": "Ge 2p", "atom": "Ge1", "which": "the defect's own Ge", "neighbours_in_r²SCAN": "3 C at 1.96 to 2.10 Å", "Bader_charge_in_r²SCAN_e": 0.94, "against": "the line of Ge_Si(0) in the same crystal", "shift_eV": {"r²SCAN": -0.47, "HSE06": -0.43, "PBEsol": -0.44}, "agreement_between_methods": "The three methods agree on the sign. They span 0.04 eV, or 9% of their mean size.", "parts_in_r²SCAN_eV": {"initial_state": -0.11, "screening": -0.36}, "alignment_and_images_included_in_r²SCAN_eV": -0.05, "reference_sites_in_r²SCAN": [{"neighbours": "4 C at 1.96 Å", "Bader_charge_e": 1.49}]}, {"line": "C 1s", "atom": "C7", "which": "the C whose bonds the defect changes most, or one of several such, which is on or near a site of its own, 2.1 Å from the nearest part of the defect", "neighbours_in_r²SCAN": "3 Si at 1.87 to 1.90 Å and 1 Ge at 2.10 Å", "Bader_charge_in_r²SCAN_e": -2.4, "against": "the line of C on the same kind of site in the perfect crystal", "shift_eV": {"r²SCAN": 0.14, "HSE06": 0.17, "PBEsol": 0.15}, "shift_from_the_mean_line_of_all_its_sites_eV": {"r²SCAN": 0.11, "HSE06": 0.14, "PBEsol": 0.12}, "agreement_between_methods": "The three methods agree on the sign. They span 0.03 eV, or 20% of their mean size.", "parts_in_r²SCAN_eV": {"initial_state": 0.45, "screening": -0.31}, "alignment_and_images_included_in_r²SCAN_eV": -0.07, "reference_sites_in_r²SCAN": [{"is_this_atom's": true, "share": 0.5, "neighbours": "4 Si at 1.88 to 1.90 Å", "Bader_charge_e": -2.77, "shift_from_the_mean_eV": -0.03}, {"share": 0.5, "neighbours": "4 Si at 1.89 Å", "Bader_charge_e": -2.77, "shift_from_the_mean_eV": 0.03}]}, {"line": "Si 2p", "atom": "Si3", "which": "the Si whose bonds the defect changes most, or one of several such, which is on or near a site of its own, 1.9 Å from the nearest part of the defect", "neighbours_in_r²SCAN": "3 C at 1.87 to 1.99 Å", "Bader_charge_in_r²SCAN_e": 1.99, "against": "the line of Si on the same kind of site in the perfect crystal", "shift_eV": {"r²SCAN": -0.46, "HSE06": -0.41, "PBEsol": -0.38}, "shift_from_the_mean_line_of_all_its_sites_eV": {"r²SCAN": -0.44, "HSE06": -0.39, "PBEsol": -0.36}, "agreement_between_methods": "The three methods agree on the sign. They span 0.08 eV, or 19% of their mean size.", "parts_in_r²SCAN_eV": {"initial_state": 0.13, "screening": -0.59}, "alignment_and_images_included_in_r²SCAN_eV": -0.07, "reference_sites_in_r²SCAN": [{"share": 0.5, "neighbours": "4 C at 1.88 to 1.89 Å", "Bader_charge_e": 2.77, "shift_from_the_mean_eV": -0.02}, {"is_this_atom's": true, "share": 0.5, "neighbours": "4 C at 1.89 to 1.90 Å", "Bader_charge_e": 2.76, "shift_from_the_mean_eV": 0.02}]}], "structure_in_r²SCAN": {"shape": "One Ge lies on a 4-fold site of Si, with 3 C at 1.96 to 2.10 Å. A 4-fold site of C is empty, 1.75 Å from the Ge. The empty site of C is of kind 2 of 2, which has 4 Si at 1.89 Å in the perfect crystal. The site of Si that holds Ge is of kind 2 of 2, which has 4 C at 1.89 to 1.90 Å in the perfect crystal.", "largest_force_eV_per_Å": 0.03, "triplet_above_the_closed_shell_at_this_structure_and_k_point_eV": 1.07, "nearest_and_most_shifted_atoms": {"columns": "atom, x, y and z (Å from the defect's middle), Bader charge (e), and initial-state shift (eV; C 1s, Ge 2p and Si 2p) from its own site in the perfect crystal, or for one of the defect's own atoms from its reference", "rows": ["Ge1 0.739 0.428 0.189 +0.94 -0.11", "Si2 -2.301 0.273 0.527 +1.99 +0.16", "Si3 -0.913 -2.136 0.528 +1.99 +0.13", "Si4 -0.571 -0.328 -2.071 +2.13 +0.32", "C5 2.434 -0.461 -0.243 -2.47 -0.02", "C6 0.819 2.342 -0.244 -2.48 -0.04", "C7 0.748 0.431 2.293 -2.40 +0.45", "C8 -2.198 -1.269 -2.611 -2.68 +0.49", "C9 -2.234 2.129 -0.178 -2.68 +0.44", "C10 0.728 -3.001 -0.179 -2.68 +0.44", "Si11 0.825 2.294 -2.111 +2.79 -0.10", "Si12 2.398 -0.432 -2.111 +2.79 -0.09", "Si13 -0.737 3.115 0.432 +2.77 -0.08", "Si14 2.331 -2.198 0.432 +2.77 -0.07", "C15 -3.869 -0.460 -0.176 -2.78 -0.03", "C16 -2.331 -3.126 -0.175 -2.78 -0.04", "Si17 -3.803 3.086 0.445 +2.72 +0.20", "Si18 0.775 -4.839 0.444 +2.72 +0.19", "Si19 -2.246 -1.298 -4.561 +2.73 +0.21"]}, "references": {"Ge_Si(0)": "One Ge lies on a 4-fold site of Si, with 4 C at 1.96 Å. The site of Si that holds Ge is of kind 2 of 2, which has 4 C at 1.89 to 1.90 Å in the perfect crystal."}, "primitive_cell_Å": ["3.0779 0.0000 0.0000", "-1.5390 2.6655 0.0000", "0.0000 0.0000 10.0772"], "supercell_matrix": [[0, 4, 0], [2, -1, -1], [-5, -2, 0]], "nearest_image_Å": 12.3}, "run_times": ["r²SCAN relaxation in VASP, with core levels and a triplet's single point, 2 runs (159 to 160 atoms): 365 to 444 s each on 16 vCPUs (AMD EPYC, Intel Xeon).", "r²SCAN relaxation of the perfect cell in VASP, with core levels (160 atoms): 178 s on 16 vCPUs (AMD EPYC).", "r²SCAN single point in VASP, and its Bader charges in critic2, 3 runs (159 to 160 atoms): 268 to 429 s each on 16 vCPUs (AMD EPYC).", "r²SCAN single points without a core hole and with each, in VASP, from a semilocal warm-up, 4 runs (159 to 160 atoms): 279 to 649 s each on 16 vCPUs (AMD EPYC, Intel Xeon).", "HSE06 single point without a core hole, in VASP, from a semilocal warm-up, 3 runs (159 to 160 atoms): 417 to 517 s each on 16 vCPUs (AMD EPYC, Intel Xeon).", "HSE06 single point with a core hole, in VASP, from a semilocal warm-up, 8 runs (159 to 160 atoms): 405 to 798 s each on 16 vCPUs (AMD EPYC, Intel Xeon).", "PBEsol single points without a core hole and with each, in VASP, from a semilocal warm-up, 4 runs (159 to 160 atoms): 99 to 363 s each on 16 vCPUs (AMD EPYC, Intel Xeon).", "PBEsol single point without a core hole, in VASP, from a semilocal warm-up (160 atoms): 79 s on 16 vCPUs (AMD EPYC)."]}